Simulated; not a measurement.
{"formula": "SrYF5", "space_group": "P4/mmm", "property": "spin–orbit splittings at the band edges", "method": {"name": "r²SCAN with spin–orbit coupling", "program": "dft", "known_error": "In our tests on 11 semiconductors with no atom heavier than tellurium, r²SCAN's split-off energies were typically 5% under the measured ones (in Carrier and Wei, arXiv:cond-mat/0403409), while its gaps are usually too narrow, and its spin splittings have had only one test against measurement (Sakano et al., arXiv:1205.3005)."}, "notes": ["The bands, and so the gap, were made self-consistent with spin–orbit coupling, with no atom moved.", "The crystal has an inversion, which with time reversal keeps every level twofold, so no band's spins are split.", "The remaining notes are on the crystal's structure and ground state.", "The gap of a halide in r²SCAN is typically 25 to 35% too narrow, by our tests."], "caution": "The crystal's structure or ground state is in some doubt; see the notes after the results.", "values": {"r²SCAN_gap_without_the_coupling_eV": 7.09, "r²SCAN_gap_with_the_coupling_eV": 7.09, "valence_top_at": "X", "conduction_bottom_at": "Γ", "valence_spin_splitting_meV": 0, "valence_spin_splitting_coefficient_α_eV_Å": 0, "conduction_spin_splitting_meV": 0, "conduction_spin_splitting_coefficient_α_eV_Å": 0}, "structure": {"cell": {"a": 3.796, "c": 6.307}, "sites": [["Sr", "1a", 0, 0, 0], ["Y", "1d", 0.5, 0.5, 0.5], ["F", "1c", 0.5, 0.5, 0], ["F", "4i", 0, 0.5, 0.3025]], "relaxed_in": "r²SCAN", "starting_structure": "a calculated one from the Alexandria database"}, "ground_state": {"method": "r²SCAN", "program": "dft", "energy_above_hull_meV_per_atom": 59, "magnetic_order": "none"}, "notes_on_the_results": {"notes": ["Without the coupling, neither edge is a threefold level that lies clear of the other bands, so no split-off energy is given.", "The remaining notes are on the crystal's structure and ground state.", "Another structure of this formula, one built by analogy with a form of BaYF₅, in space group C2/c, lies 43 meV per atom below the crystal."]}, "run_times": {"this_property": ["r²SCAN+SOC single point with band energies (7 atoms, 100 k-points, with a search for the band edges over many further k-points): 4 s on 16 vCPUs (AMD EPYC)."]}}